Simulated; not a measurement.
{"formula": "NaPd(SO4)2", "space_group": "C2/m", "property": "relaxed structure and formation energy", "method": {"name": "r²SCAN", "program": "dft", "known_error": "On oxides and halides in our tests, it missed measured formation enthalpies by 0.07 eV per atom and volumes by 1% on average. Its competing phases and elements may have used any of our builds. Put on one zero, their energies agreed within 0.13 meV per atom in nine of ten, but about one magnetic run in fifty ended in another state."}, "notes": ["A learned potential took the relaxation's first steps, and DFT finished it. No distortion of lower symmetry was looked for, except any that an order of spins or orbitals brings, so the crystal may be unstable against one.", "The hull is built from a list of measured and predicted phases of these elements, in the same method. Most of those were relaxed by a learned potential and then loosely by DFT, which in a few left the potential's cell as it was.", "In our tests the cohesive energies of 22 transition metals missed by 0.4 eV per atom on average, and a compound carries its elements' errors in proportion.", "A label such as O1 counts that element's sites, in the structure's order.", "Through its 6 O, Na shares edges with 2 Pd, and corners with 6 S. Through its 6 O, Pd shares edges with 2 Na, and corners with 6 S. Through its 4 O, S shares corners with 3 Na and 3 Pd.", "Our list of phases has no other structure of this formula, so none was compared.", "Its gap is called direct or indirect in the zone of the magnetic cell, which is twice as large as the crystal's primitive cell and folds its bands.", "r²SCAN can choose the wrong magnetic order, or give one to a crystal that really has none."], "caution": "Some of these results are doubtful; see the notes after them.", "values": {"formation_energy_eV_per_atom": -1.336, "energy_above_hull_meV_per_atom": 2, "cohesive_energy_eV_per_atom": 4.15, "band_gap_eV": 0.68, "gap_is_direct": false, "least_direct_gap_eV": 0.75, "density_g_per_cm3": 3.52, "volume_Å3_per_atom": 12.64, "magnetic_order": "antiferromagnetic", "kind_of_order_is_decided_in_this_method": true, "net_moment_μB_per_formula_unit": 0.0, "dimensions_of_bonding": 3, "is_polar": false, "nearest_neighbours_Å": {"S–O": 1.44, "Pd–O": 2.04, "Na–O": 2.37}, "neighbours": {"Na": "6 O (2 at 2.37 and 4 at 2.47 Å)", "Pd": "6 O (4 at 2.04 and 2 at 2.24 Å) [PdO₆ octahedron, angles 83 to 97°]", "S": "4 O (1 at 1.44, 1 at 1.46 and 2 at 1.52 Å)", "O1": "1 S at 1.46 Å and 1 Pd at 2.24 Å (S–O–Pd 133°)", "O2": "1 S at 1.44 Å and 1 Na at 2.37 Å", "O3": "1 S at 1.52 Å, 1 Pd at 2.04 Å (S–O–Pd 127°) and 1 Na at 2.47 Å"}, "shortest_distances_of_other_pairs_Å": {"Na–Pd": 3.55}, "lowest_mixture_of_other_formulas": [{"formula": "PdSO4", "space_group": "P4_2/m", "share_of_atoms": 0.5, "formation_energy_eV_per_atom": -1.07, "structure_is_from": "OQMD"}, {"formula": "Na2S2O7", "space_group": "P-1", "share_of_atoms": 0.458, "formation_energy_eV_per_atom": -1.748, "structure_is_from": "the Materials Project"}, {"formula": "O2", "space_group": "C2/m", "share_of_atoms": 0.042, "formation_energy_eV_per_atom": -0.028, "structure_is_from": "the Materials Project"}], "energy_above_that_mixture_meV_per_atom": 2}, "structure": {"cell": {"a": 8.28, "b": 5.156, "c": 7.108, "beta": 91.53}, "sites": [["Na", "2a", 0, 0, 0], ["Pd", "2c", 0, 0, 0.5], ["S", "4i", 0.361, 0, 0.2842], ["O", "4i", 0.2659, 0, 0.4534], ["O", "4i", 0.274, 0, 0.106], ["O", "8j", 0.0285, 0.2635, 0.7129]], "relaxed_in": "r²SCAN", "before_relaxation": {"source": "a calculated one from the Alexandria database", "space_group": "C2/m", "cell": {"a": 8.425, "b": 5.218, "c": 7.284, "beta": 91.54}, "sites": [["Na", "2a", 0, 0, 0], ["Pd", "2c", 0, 0, 0.5], ["S", "4i", 0.3584, 0, 0.2843], ["O", "4i", 0.2631, 0, 0.4498], ["O", "4i", 0.2734, 0, 0.1084], ["O", "8j", 0.0326, 0.2641, 0.7125]]}}, "notes_on_the_results": {"notes": ["The formation energy is relative to bcc Na, fcc Pd (ferromagnetic in r²SCAN, unlike the real metal; the moments lower that metal by about 10 meV per Pd atom), orthorhombic S₈ and O₂ molecules.", "Without a U, the gap in r²SCAN of a compound with moments on an open d shell can be several times too narrow."]}, "run_times": {"relaxation_and_ground_state": ["The learned potential PET-MAD, first guess at the structure, which DFT may not use (12 atoms): 12 s on 4 vCPUs (Intel Xeon).", "r²SCAN single point, 4 runs (12 atoms): from 12 s (60 k-points, spin-polarised) to 50 s (128 k-points, spin-polarised, light settings) on 4 vCPUs (Intel Xeon), summing to 1.7 min.", "r²SCAN single point, 9 runs (spin-polarised): from 6 s (24 atoms, 60 k-points, light settings) to 34 s (24 atoms, 144 k-points) on 16 vCPUs, summing to 2.2 min.", "r²SCAN relaxation, 2 runs (spin-polarised): 20 s (12 atoms, 120 k-points, 7 steps) and 45 s (24 atoms, 144 k-points, 5 steps) on 16 vCPUs (Intel Xeon).", "r²SCAN single point with band energies, 2 runs (24 atoms, 144 k-points, spin-polarised): 15 s (bands at 60 k-points) and 58 s (bands at 113 k-points) on 16 vCPUs.", "Together these used 80 vCPU-minutes."]}}